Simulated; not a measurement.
{"formula": "RuSbTe", "space_group": "P2_1/c", "property": "point defect", "of": {"defect": "Te vacancy"}, "method": {"name": "DD-RSH-CAM supercell at one k-point, with the atoms held where r²SCAN left them after a search in PBEsol, and corrected for its size", "program": "VASP 6.6.1, with our DFT code for the band gap and the permittivities, and pydefect 0.10.1 for the correction", "known_error": "Seven anion vacancies' levels were 0.2 eV from measured ones on average."}, "notes": ["Charges from +2 to −2 were calculated, in a supercell of 48 atoms whose images lie 9.8 Å apart. There, at one mean-value k-point, away from Γ, VASP relaxed twelve defect structures with PBEsol, and then, with r²SCAN, the best at each charge that the defect held. A relaxation stops, often at its first step in the second functional, once it is predicted to gain under 4 meV more in the first or 8 meV in the second, and that gain is counted. One that runs out of steps may have up to 50 meV left. The size correction (after Kumagai and Oba) uses a static permittivity of 30 to 31 by axis.", "VASP then ran DD-RSH-CAM on four of the defect's structures and on the perfect cell, with the atoms held. Those are the states that were stable in r²SCAN or might become so, and the hybrid hasn't tested any other charge. The valence-band top is the perfect cell's highest level, moved by r²SCAN's step from its k-point to the true top, and the gap of 0.9 eV is DD-RSH-CAM's by our DFT code. These values leave out spin–orbit coupling, which hardly changes the ground state's gap. DD-RSH-CAM's share of exact exchange falls from 100% at short range to 5% at long range, which is the inverse of the crystal's electronic permittivity, and is half way between at 0.4 Å. Where a band edge is made of d levels whose shell isn't full, DD-RSH-CAM's gap can be far too wide: by 1 to 3 eV in the monoxides from MnO to NiO (Liu et al., 2020, J. Phys.: Condens. Matter 32, 015502). In our tests it is 0.7 eV too wide in TiO₂, whose shell is empty, and in LiCoO₂, whose cobalt has no moment, it is 6.5 eV where HSE06 gives 4.2."], "caution": "Some of these results are doubtful; see the notes after them.", "structure": {"cell": {"a": 6.648, "b": 6.565, "c": 6.712, "beta": 113.97}, "sites": [["Ru", "4e", 0.2233, 0.0003, 0.2062], ["Sb", "4e", 0.3591, 0.1396, 0.618], ["Te", "4e", 0.1538, 0.635, 0.3201]], "relaxed_in": "r²SCAN", "starting_structure": "a calculated one from the Materials Project"}, "values": {"host_band_gap_eV": 0.88}, "ground_state": {"method": "r²SCAN", "program": "our DFT code", "energy_above_hull_meV_per_atom": 18, "magnetic_order": "none"}, "notes_on_the_results": {"notes": ["As the Fermi level rises through the gap, the defect's charge seems to go from +1 to 0, then −2. (+1/0) isn't settled, and came out 0.20 eV above the valence-band top and 0.68 eV below the conduction-band bottom. (0/−2) isn't settled: at a charge of −1, its hole might trap itself in so polar a crystal, and no distortion that would trap it was calculated. Whatever that state's energy, the charges 0 and −2 cross 0.61 eV above the valence-band top and 0.28 eV below the conduction-band bottom. The charge of 0 may not be stable at all, since the state at a charge of −1 may lie lower.", "Counting from the valence-band top, the study from r²SCAN's energies, in HSE06's gap of 1.1 eV, has (+2/+1) at 0.03 eV; (+1/0) at 0.35 eV; (0/−2) unsettled at 0.69 eV. That puts (+2/+1) 1.04 eV and (+1/0) 0.72 eV below HSE06's conduction-band bottom.", "At a charge of 0, its 3 nearest Ru (at first 2.60 Å away) move about 0.2 Å outwards, and its nearest Sb (at first 2.91 Å away) moves about 0.15 Å outwards. At a charge of +1, with one unpaired electron and 77% of the atoms' spin on two Ru, its 3 nearest Ru (at first 2.60 Å away) move about 0.15 Å outwards, and its nearest Sb (at first 2.91 Å away) moves about 0.15 Å outwards. At a charge of −2, its 3 nearest Ru (at first 2.60 Å away) move about 0.15 Å outwards, and its nearest Sb (at first 2.91 Å away) moves about 0.4 Å inwards.", "The remaining notes are on the crystal's structure and ground state.", "The crystal lies 18 meV per atom above another structure of this formula, one from our own calculations in space group P2_1/c too but with its atoms arranged differently.", "Without spin–orbit coupling, a narrow gap in r²SCAN of a compound of Sb, Te, Hg or Tl can be too wide as well as too narrow."]}, "run_times": {"this_property": ["Our DFT code, r²SCAN DFPT permittivity and Born charges with their ground state (12 atoms, 96 k-points, further k-points of its own for the field's response): 2.4 min on 16 vCPUs (AMD EPYC).", "Our DFT code, RPA@r²SCAN dielectric matrix at one q-point with its ground state (12 atoms, 4 k-points, 1,117 empty bands, 150 eV screening cutoff): 46 s on 16 vCPUs (AMD EPYC).", "Our DFT code, DD-RSH-CAM single point, 2 runs (12 atoms, 64 k-points): 4.2 to 4.8 min each on 16 vCPUs (AMD EPYC).", "Our DFT code, DD-RSH-CAM's screened stand-in single point with band energies (12 atoms, 64 k-points, bands at 4 k-points): 4.4 min on 16 vCPUs (Intel Xeon).", "Our DFT code, r²SCAN single point (12 atoms, 32 k-points): 10 s on 4 vCPUs (AMD EPYC).", "Our DFT code, HSE06 single point with band energies (12 atoms, 64 k-points, bands at 4 k-points): 3.8 min on 16 vCPUs (AMD EPYC).", "Our DFT code, HSE06 single point (12 atoms, 64 k-points): 2.6 min on 16 vCPUs (AMD EPYC).", "Our DFT code, r²SCAN single point with band energies (12 atoms, 72 k-points, bands at 4 k-points): 14 s on 4 vCPUs (AMD EPYC).", "Our DFT code, r²SCAN DFPT Γ-point phonons, permittivity and Born charges with their ground state (12 atoms, 96 k-points, further k-points of its own for the field's response): 2.8 min on 16 vCPUs (AMD EPYC).", "pydefect, finite-size charge corrections, 17 runs: 2 to 3 s each on 4 vCPUs, summing to 39 s.", "Its runs, timed or not, include those on the perfect crystal, and the semilocal search for the defect's structures."]}}